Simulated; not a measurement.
{"formula": "Cu2MgTe3", "space_group": "P2_1/m", "property": "optical response and colour of a metal", "method": {"name": "r²SCAN+rVV10", "program": "dft", "known_error": "In our tests on 21 metals, its reflectance near 633 nm missed the measured one by 4 percentage points in the median, but by 19 to 28 in copper, TiN and AuAl₂, and in an earlier test by 38 in VN."}, "notes": ["The spectrum is that of independent particles, without local fields or spin–orbit coupling. The free electrons' damping isn't calculated, but taken as 0.1 eV. The transitions between bands are smeared by 0.1 eV, and their lifetimes, which would smooth peaks and dips, are left out.", "The lowest plasmon is taken as the first energy at which ε₁ rises through zero with an ε₂ under 2, or under 5 if that zero is sharp. The strongest peak of energy loss can lie far higher."], "structure": {"cell": {"a": 8.148, "b": 3.348, "c": 11.183, "beta": 103.57}, "sites": [["Cu", "2e", -0.0043, 0.25, 0.0863], ["Cu", "2e", 0.4032, 0.25, 0.4252], ["Mg", "2e", 0.7272, 0.25, 0.8012], ["Te", "2e", 0.0755, 0.25, 0.3273], ["Te", "2e", 0.2632, 0.25, 0.9827], ["Te", "2e", 0.3969, 0.25, 0.6596]], "relaxed_in": "r²SCAN+rVV10", "starting_structure": "a calculated one from the Alexandria database"}, "values": {"unscreened_plasma_energy_of_free_electrons_eV": 4.34, "least_unscreened_plasma_energy_over_polarisations_eV": 0.65, "polarisation_of_plasmon_and_onset": "in the direction in which the crystal conducts best", "lowest_plasmon_eV": 2.62, "interband_onset_eV": null, "width_of_clear_window_above_plasmon_eV": 0.0, "reflectance_percent": {"450 nm": 28, "550 nm": 42, "633 nm": 46, "650 nm": 46}, "permittivity_at_633_nm": {"ε1": 3.2, "ε2": 1.1}, "dip_in_reflectance": {"wavelength_nm": 460, "reflectance_percent": 28}, "interband_ε2": {"0.5 eV": 12, "0.75 eV": 6.9, "1 eV": 3.7, "1.25 eV": 2.1, "1.5 eV": 1.3, "2 eV": 0.89, "3 eV": 4.5, "5 eV": 8.2}, "colour_CIELAB": {"L*": 71, "a*": -1, "b*": 17, "C*": 17}, "sunlight_absorbed_by_an_opaque_piece_percent": 57, "daylight_through_a_10_nm_film_percent": 62, "width_of_hyperbolic_range_eV": 2.14, "absorption_of_a_small_sphere_in_water_um2_per_um3": {"400 to 700 nm": 15, "700 to 1350 nm": 1.4}, "mean_interband_ε2_from_800_to_2500_nm": 4.6}, "ground_state": {"method": "r²SCAN+rVV10", "program": "dft", "energy_above_hull_meV_per_atom": 111, "magnetic_order": "none"}, "notes_on_the_results": {"notes": ["A reflectance is a flat surface's at normal incidence, and the colour is that of its mirror reflection in daylight. They and ε are means over polarisations. The film is free-standing, and the sunlight is AM1.5G. The sphere is far smaller than the wavelength, and a value for a range is a mean over photon energy. The dip is the lowest clear local minimum from 390 to 750 nm, and its place is only rough.", "The crystal is so anisotropic that the film is calculated from the whole tensor of ε, and not from its mean. The film's value is the daylight that passes through flat grains which are much wider than the wavelength, averaged over all their orientations, for unpolarised light that falls face on. A single crystal 10 nm thick would pass 47 to 73%, depending on its orientation. A film whose grains are far smaller than its thickness would pass 61%, by Bruggeman's effective medium. We haven't tested either model of the grains against a measured film, and grains of a size between them can give a value outside both.", "The free electrons' plasma energy is 4.34 eV (7.4 along b, 1.3 at 34° from c and 0.7 at 21° from a). The plasmon is given for light polarised in the direction in which the crystal conducts best. With the transitions between bands, the lowest plasmon lies at 2.62 eV, where that polarisation's ε₁ rises through zero and ε₂, with the free electrons' part, is 2.5. With such a loss a zero counts only if its width is under a fifth of its energy, and this one's width is 0.39 eV.", "Up to 8 eV, the mean ε₂ of the transitions between bands has a local peak of 14 at 4.1 eV. For light polarised in the direction in which the crystal conducts best, the ε₂ of the transitions between bands is already over 1 at 0.3 eV, the lowest energy that is looked at, so no onset is given. It is over 1 at the plasmon, so no clear window, in which it would stay under 1, opens there.", "At 633 nm, by axis, ε is −9.3 + 2.6i along b, 9.1 + 0.36i at 31° from c and 9.8 + 0.45i at 17° from a. Depending on the polarisation, the reflectance runs from 25 to 85%, a contrast of 60 points.", "Between 0.5 and 5 eV, a small sphere of it in water absorbs with its most prominent peak at 2.35 eV, where its cross-section for each volume is 37 μm² per μm³ and ε is −3.4 + 2.3i for the polarisation that absorbs most. By 5 eV that cross-section has risen further, to 57. The sphere's plasmon needs ε₁ near −3.5 and a small ε₂.", "From 0.3 eV, the lowest energy that is looked at, to 2.44 eV the crystal is hyperbolic: ε₁ is negative for one polarisation and positive for another, and in both larger in size than ε₂. The loss matters least at 1.40 eV, where ε is −26 + 4.9i along b and 8.1 + 0.88i at 16° from a. Its upper end is set by the negative ε₁, and just beyond it ε is −2.2 + 2.3i along b.", "r²SCAN+rVV10 puts the filled d bands of Cu too high, so any transitions from them begin too low, in a true metal by some tenths of an eV. Local fields would change ε most for light polarised perpendicular to its layers. Its free electrons move almost only along one direction. Such a metal often opens a gap by a Peierls distortion, which needs a larger cell or less symmetry than the relaxation allows."]}, "run_times": {"this_property": ["r²SCAN+rVV10 single point with independent-particle optics (12 atoms, 192 k-points, 181 bands, k·p interpolation between the k-points): 72 s on 16 vCPUs (Intel Xeon)."]}}